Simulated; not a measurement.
{"formula": "Y4IrCu3", "space_group": "Pmm2", "property": "Bader charges", "method": {"name": "r²SCAN, with Bader's analysis of the density", "program": "our DFT code", "known_error": "In our tests on over 100 crystals, our DFT code's and VASP's mean charges of an element differed by 0.01 e in the median, and by about 0.3 e at most, in perchlorates, where our DFT code's match a calculation with all the electrons."}, "notes": ["Sites are numbered by element in the order of the structure's list, and are given only where an element's atoms differ by 0.05 e or more.", "A Bader charge is not an oxidation state: in a salt it's usually smaller, and in an alloy it also counts how the atoms share the space.", "Our own script averages the atoms' charges, and gives any maximum of the density on a bond between two like atoms of a non-metal or metalloid to those atoms.", "Electrons between the atoms, as in an electride, count as an atom's unless the density has a maximum there.", "The values leave out spin–orbit coupling."], "structure": {"cell": {"a": 3.812, "b": 4.383, "c": 10.308}, "sites": [["Y", "1a", 0, 0, 0], ["Y", "1b", 0, 0.5, 0.2848], ["Y", "1c", 0.5, 0, 0.5117], ["Y", "1d", 0.5, 0.5, 0.7838], ["Ir", "1a", 0, 0, 0.7223], ["Cu", "1b", 0, 0.5, 0.571], ["Cu", "1c", 0.5, 0, 0.2135], ["Cu", "1d", 0.5, 0.5, 0.0778]], "relaxed_in": "r²SCAN", "starting_structure": "a calculated one from the Alexandria database"}, "values": {"mean_charges_e": {"Y": 1.56, "Ir": -2.16, "Cu": -1.35}, "charges_of_unlike_sites_e": {"Y1": 1.55, "Y2": 1.51, "Y3": 1.56, "Y4": 1.61, "Cu1": -1.19, "Cu2": -1.45, "Cu3": -1.42}, "mean_basin_volumes_Å3": {"Y": 17.0, "Ir": 30.6, "Cu": 24.5}}, "ground_state": {"method": "r²SCAN", "program": "our DFT code", "energy_above_hull_meV_per_atom": 9, "magnetic_order": "none"}, "run_times": {"this_property": ["Our DFT code, r²SCAN single point with Bader charges (8 atoms, 528 k-points): 70 s on 4 vCPUs (AMD EPYC)."]}}